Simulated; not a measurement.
{"formula": "Tl2PbSiO4", "space_group": "Pmn2_1", "property": "effective masses", "method": {"name": "r²SCAN+rVV10 without spin–orbit coupling or phonons, as the bare bands' conductivity masses, averaged over each edge's carriers at 300 K", "program": "The DFT code and BoltzTraP2 26.3.1", "known_error": "In our tests against HSE06 with spin–orbit coupling, r²SCAN's mean masses were 8% off for the electrons of 12 semiconductors and 13% off for the holes of nine, which were mostly too light."}, "notes": ["The layers lie in the ac plane.", "A carrier's mass is the harmonic mean over directions.", "The distance to the next band is the least at one k-point, among the states within 0.1 eV of the edge.", "Spin–orbit coupling on its heavy atoms can change the masses markedly.", "Coordinates of k are in the reciprocal axes of the conventional cell.", "The remaining notes are on the crystal's structure and ground state.", "The gap in r²SCAN+rVV10 is typically 20 to 30% too narrow, by our tests.", "With spin–orbit coupling a gap in r²SCAN+rVV10 is usually too narrow, so it needn't be nearer the real one than the gap without."], "values": {"electron_mass_mₑ": 0.77, "electron_masses_by_direction_mₑ": {"along a": 0.34, "along c": 1.9, "along b": 2.2}, "electron_mass_within_layers_mₑ": 0.58, "electron_density_of_states_mass_mₑ": 2.7, "effective_density_of_conduction_states_at_300_K_per_cm3": 1.1e+20, "conduction_bottom_at": "near k = (0, 0.26, 0.31)", "distance_to_the_next_conduction_band_eV": 0.0, "hole_mass_mₑ": 1.3, "hole_masses_by_direction_mₑ": {"along a": 1.0, "along c": 1.1, "along b": 2.3}, "hole_mass_within_layers_mₑ": 1.1, "hole_density_of_states_mass_mₑ": 1.4, "effective_density_of_valence_states_at_300_K_per_cm3": 4.1e+19, "valence_top_at": "zone-boundary point k = (0, 0.5, 0)", "distance_to_the_next_valence_band_eV": 0.69}, "structure": {"cell": {"a": 7.597, "b": 7.57, "c": 5.151}, "sites": [["Tl", "4b", 0.2188, 0.1772, 0], ["Pb", "2a", 0, 0.6913, 0.0044], ["Si", "2a", 0, 0.4102, 0.4782], ["O", "2a", 0, 0.413, 0.1542], ["O", "2a", 0, 0.621, 0.5674], ["O", "4b", 0.1782, 0.3143, 0.5781]], "relaxed_in": "r²SCAN+rVV10", "starting_structure": "a calculated one from the Alexandria database"}, "ground_state": {"method": "r²SCAN+rVV10", "program": "dft", "energy_above_hull_meV_per_atom": 44, "magnetic_order": "none"}, "run_times": {"this_property": ["r²SCAN+rVV10 single point with band energies, 6 runs (16 atoms, 45 k-points): from 11 s (bands at 227 k-points) to 58 s (bands at 320 k-points) on 16 vCPUs, summing to 3.0 min.", "r²SCAN+rVV10 single point with band energies (16 atoms, 45 k-points, bands at 1 k-point): 15 s on 4 vCPUs (Intel Xeon).", "BoltzTraP2, band interpolation and Boltzmann transport (16 atoms, 4 bands, 735 irreducible k-points): 29 s on 4 vCPUs (AMD EPYC).", "Together these used 50 vCPU-minutes."]}}